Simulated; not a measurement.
{"formula": "KAlF4", "space_group": "P4/mbm", "property": "infrared spectrum", "method": {"name": "r²SCAN, from the harmonic vibrations at Γ and the Born charges", "program": "dft", "known_error": "In our tests of r²SCAN on 200 measured infrared and Raman lines of 41 crystals, half of the frequencies were within 1.6% and nine in ten within 7%, soft ones worst, but no intensity was compared with a measurement."}, "notes": ["Only a few kinds of bond are examined in naming a mode's motion, so it may also stretch others.", "The lines are at their harmonic, transverse frequencies, and a negative one is imaginary. Stability away from Γ wasn't calculated. Intensities are areas, averaged over directions and for a mole of the formula as it's written. A relative one has the largest as 100, and is null where symmetry forbids the line. Brackets give the direction of the field that is absorbed. Only the main shares of the kinetic energy are given.", "The remaining notes are on the crystal's structure and ground state.", "The gap of a halide in r²SCAN is typically 25 to 35% too narrow, by our tests."], "caution": "Some of these results are doubtful; see the notes after them.", "structure": {"cell": {"a": 5.023, "c": 6.17}, "sites": [["K", "2c", 0, 0.5, 0.5], ["Al", "2a", 0, 0, 0], ["F", "4e", 0, 0, 0.2866], ["F", "4g", 0.1942, 0.6942, 0]], "relaxed_in": "r²SCAN", "starting_structure": "a measured one from the Crystallography Open Database"}, "values": {"infrared_active_lines": 10, "strongest_line_cm-1": null, "as_calculated_for_the_unstable_structure": {"strongest_line_cm-1": 345, "its_intensity_km_per_mol": 509, "total_intensity_km_per_mol": 1687, "highest_polar_longitudinal_frequency_cm-1": 768, "lines": [{"frequency_cm-1": -39, "symmetry": "Eg", "relative_intensity": null, "raman_active": true, "kinetic_energy": "F 100%"}, {"frequency_cm-1": 55, "symmetry": "B1u", "relative_intensity": null, "raman_active": false, "kinetic_energy": "K 100%"}, {"frequency_cm-1": 93, "symmetry": "Eu (⊥ c)", "relative_intensity": 16, "raman_active": false, "kinetic_energy": "K 71%, F 21%"}, {"frequency_cm-1": 97, "symmetry": "A2u (∥ c)", "relative_intensity": 15, "raman_active": false, "kinetic_energy": "K 71%, F 27%"}, {"frequency_cm-1": 134, "symmetry": "Eu (⊥ c)", "relative_intensity": 0, "raman_active": false, "kinetic_energy": "K 100%"}, {"frequency_cm-1": 190, "symmetry": "A1g", "relative_intensity": null, "raman_active": true, "kinetic_energy": "F 100%"}, {"frequency_cm-1": 198, "symmetry": "Eu (⊥ c)", "relative_intensity": 2, "raman_active": false, "kinetic_energy": "F 95%"}, {"frequency_cm-1": 224, "symmetry": "Eg", "relative_intensity": null, "raman_active": true, "kinetic_energy": "F 100%"}, {"frequency_cm-1": 245, "symmetry": "B1u", "relative_intensity": null, "raman_active": false, "kinetic_energy": "F 100%"}, {"frequency_cm-1": 249, "symmetry": "Eu (⊥ c)", "relative_intensity": 10, "raman_active": false, "kinetic_energy": "F 95%"}, {"frequency_cm-1": 273, "symmetry": "A1u", "relative_intensity": null, "raman_active": false, "kinetic_energy": "F 60%, Al 40%"}, {"frequency_cm-1": 345, "symmetry": "Eu (⊥ c)", "relative_intensity": 100, "raman_active": false, "kinetic_energy": "F 51%, Al 49%"}, {"frequency_cm-1": 346, "symmetry": "Eg", "relative_intensity": null, "raman_active": true, "kinetic_energy": "F 100%"}, {"frequency_cm-1": 383, "symmetry": "B2g", "relative_intensity": null, "raman_active": true, "kinetic_energy": "F 100%"}, {"frequency_cm-1": 407, "symmetry": "A2u (∥ c)", "relative_intensity": 4, "raman_active": false, "kinetic_energy": "F 83%"}, {"frequency_cm-1": 472, "symmetry": "A2g", "relative_intensity": null, "raman_active": false, "kinetic_energy": "F 100%", "motion": "stretches Al–F"}, {"frequency_cm-1": 472, "symmetry": "B1g", "relative_intensity": null, "raman_active": true, "kinetic_energy": "F 100%", "motion": "stretches Al–F"}, {"frequency_cm-1": 543, "symmetry": "A1g", "relative_intensity": null, "raman_active": true, "kinetic_energy": "F 100%", "motion": "stretches Al–F"}, {"frequency_cm-1": 547, "symmetry": "Eu (⊥ c)", "relative_intensity": 5, "raman_active": false, "kinetic_energy": "Al 94%", "motion": "stretches Al–F"}, {"frequency_cm-1": 617, "symmetry": "Eu (⊥ c)", "relative_intensity": 98, "raman_active": false, "kinetic_energy": "F 79%, Al 21%", "motion": "stretches Al–F"}, {"frequency_cm-1": 648, "symmetry": "A1u", "relative_intensity": null, "raman_active": false, "kinetic_energy": "Al 60%, F 40%", "motion": "stretches Al–F"}, {"frequency_cm-1": 657, "symmetry": "A2g", "relative_intensity": null, "raman_active": false, "kinetic_energy": "F 100%", "motion": "stretches Al–F"}, {"frequency_cm-1": 665, "symmetry": "A2u (∥ c)", "relative_intensity": 81, "raman_active": false, "kinetic_energy": "Al 63%, F 37%", "motion": "stretches Al–F"}]}}, "ground_state": {"method": "r²SCAN", "program": "dft", "energy_above_hull_meV_per_atom": 0, "magnetic_order": "none"}, "notes_on_the_results": {"notes": ["By symmetry, the optical modes are 2A1g + B1g + B2g + 3Eg, seen in Raman spectra alone; 3A2u + 7Eu, seen in infrared spectra alone; and 2A1u + 2A2g + 2B1u, seen in neither.", "The second strongest line, at 617 cm⁻¹, is 98% as strong as the strongest, so a small error could make them change places. No line or strength counts as a value, since the structure is unstable.", "The Born charges, as means over directions and each element's atoms, are 1.19 for K, 2.87 for Al and −1.01 for F. A line's dipole needn't follow from the mean Born charges, since their principal values run from −1.57 to −0.74 for F.", "An imaginary frequency means that in r²SCAN the crystal would distort along that vibration. Moving the atoms along the vibration at 39i cm⁻¹ would lower the space group to P2_1/c or C2/m, or further, depending on how its components are combined."]}, "run_times": {"this_property": ["r²SCAN DFPT Γ-point phonons, permittivity and Born charges with their ground state (12 atoms, 64 k-points, further k-points of its own for the field's response): 18 s on 16 vCPUs (AMD EPYC)."]}}